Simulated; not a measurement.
{"formula": "KDy(C2O4)(SO4)·H2O", "space_group": "P2_1/c", "property": "surface energy and band edges", "of": {"face": "(0 0 1)", "termination": "O, with 2 H (out of DyH2) at 0.70 Å, O at 1.04 Å, S at 1.41 Å, 2 O at 1.70 Å, O at 2.29 Å, Dy (out of DyH2) at 2.91 Å and O at 3.83 Å beneath it as cut"}, "method": {"name": "r²SCAN+rVV10 on a slab, with HSE06 for the band edges that are marked so", "program": "our DFT code", "known_error": "In our tests on ten faces, ionisation energies were on average 0.4 eV off in HSE06 and 0.8 in r²SCAN, and up to 1.1 and 1.7 too low (MgO), and seven faces' affinities 0.3 and 0.4 eV off on average, and up to 0.9 and 1.2; the surface energy is untested."}, "notes": ["The band edges are the crystal's own, and leave out the face's states in the gap.", "The cut isn't flat, but goes round some atoms.", "The cut breaks 10.9 K–O (2.72 to 3.46 Å) and 3.6 Dy–O (2.28 Å) bonds per nm², besides 7.3 H···O (1.72 to 1.82 Å) hydrogen bonds, for the two new faces together.", "The band edges leave out the 4f levels of Dy, which may really lie in the gap and set the ionisation energy or the affinity.", "The slab is bare and stoichiometric. A learned potential (PET-OMat) chose its cut and starting positions, from which r²SCAN+rVV10 relaxed it, with its middle held. A reconstruction may have been missed.", "The remaining notes are on the crystal's structure and ground state.", "Dy is calculated as trivalent, with its 4f electrons held in the core, so their moment and levels are left out. Its PAW file is pslibrary's, regenerated with an added f projector that was set by agreement with VASP.", "The gap in r²SCAN+rVV10 is usually too narrow, but the 4f levels that are left out, above all Pr's and Tb's, can really lie inside a wide gap, and make the real one narrower still."], "caution": "Some of these results are doubtful; see the notes after them.", "values": {"surface_energy_J_per_m2": 0.76, "ionisation_energy_eV": 8.01, "electron_affinity_eV": 4.26, "ionisation_energy_hse06_eV": 8.87, "electron_affinity_hse06_eV": 3.82, "gap_at_face_eV": 2.59, "filled_surface_states_above_valence_top_eV": 1.02, "empty_surface_states_below_conduction_bottom_eV": 0.15, "tensile_surface_stress_averaged_over_directions_N_per_m": 0.1, "outer_atoms_move_out_from_slab_middle_A": {"O": -0.33}}, "structure": {"cell": {"a": 6.498, "b": 8.448, "c": 14.425, "beta": 112.99}, "sites": [["K", "4e", 0.0374, 0.1515, 0.3026], ["Dy", "4e", 0.3304, 0.244, 0.5858], ["H", "4e", 0.0344, 0.0368, 0.9213], ["H", "4e", 0.2695, 0.0334, 0.9172], ["C", "4e", 0.3659, 0.5332, 0.733], ["C", "4e", 0.4113, 0.0376, 0.7791], ["S", "4e", 0.2636, 0.6656, 0.0274], ["O", "4e", 0.0531, 0.7427, 0.961], ["O", "4e", 0.1766, 0.0931, 0.945], ["O", "4e", 0.2168, 0.052, 0.1707], ["O", "4e", 0.2466, 0.0068, 0.5034], ["O", "4e", 0.2625, 0.1278, 0.723], ["O", "4e", 0.3024, 0.6891, 0.1336], ["O", "4e", 0.3482, 0.6088, 0.804], ["O", "4e", 0.3942, 0.554, 0.3449], ["O", "4e", 0.4502, 0.7365, 1.0073]], "relaxed_in": "r²SCAN+rVV10", "starting_structure": "a calculated one from the Materials Project", "slab": {"atoms": 128, "thickness_A": 26.6, "surface_cell": {"a": 6.5, "b": 8.45, "gamma": 90.0}}}, "ground_state": {"method": "r²SCAN+rVV10", "program": "our DFT code", "energy_above_hull_meV_per_atom": 14, "magnetic_order_without_4f_moments": "none"}, "notes_on_the_results": {"notes": ["Relaxing moves H atoms by up to 2.0 Å, so the values are of a face that has rearranged, and may no longer end as it was cut.", "The surface stress isn't converged with thickness: a thinner slab gives 0.4 N/m."]}, "run_times": {"this_property": ["The learned potential PET-OMat, first guess at the structure, which DFT may not use (64 atoms): 12 s on 4 vCPUs (Intel Xeon).", "The learned potential PET-OMat, screening and relaxations of candidate slabs, 4 runs: from 6.5 min (at most 128 atoms, 1 face) to 27 min (at most 200 atoms, 6 faces) on 16 vCPUs, summing to 59 min.", "Our DFT code, r²SCAN+rVV10 relaxation in a fixed cell, 5 runs (cell with vacuum): from 30 s (64 atoms, 6 k-points, 8 steps) to 10 min (192 atoms, 6 k-points, 9 steps) on 16 vCPUs, summing to 20 min.", "Our DFT code, r²SCAN+rVV10 single point, 9 runs: from 10 s (64 atoms, 30 k-points) to 3.4 min (192 atoms, 8 k-points, cell with vacuum) on 16 vCPUs (Intel Xeon), summing to 10 min.", "Our DFT code, r²SCAN+rVV10 single point with band energies, 4 runs: from 15 s (64 atoms, 18 k-points, bands at 1 k-point) to 7.2 min (192 atoms, 8 k-points, bands at 17 k-points, cell with vacuum) on 16 vCPUs (Intel Xeon), summing to 11 min.", "Our DFT code, HSE06 single point (64 atoms, 12 k-points): 92 s on 32 vCPUs (AMD EPYC).", "Our DFT code, HSE06 single point (64 atoms, 4 k-points, cell with vacuum): 18 min on 16 vCPUs (AMD EPYC).", "Together these used 32 vCPU-hours.", "These runs were for 3 cuts of its faces together."]}}